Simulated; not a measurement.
{"formula": "C11H7N5", "space_group": "Cc", "property": "band gap under pressure", "method": {"name": "r²SCAN+rVV10, from cells of slightly less and more volume with the shape and atoms relaxed, at 0 K", "program": "dft", "known_error": "In our tests of r²SCAN on nine mostly stiff crystals without moments, the gap's dE/d ln V was on average 1.0 eV from the measured one and its dE/dP 7 meV per GPa, though a soft crystal's error per GPa can be many times that."}, "notes": ["Its molecules, chains or layers are only weakly bound to one another, so the modulus, and any slope per GPa, is rough.", "The remaining notes are on the crystal's structure and ground state.", "In a crystal of molecules, the gap in r²SCAN+rVV10 was typically 35 to 45% narrower than by G₀W₀ in our tests."], "values": {"gap_slope_with_pressure_meV_per_GPa": -90.5, "gap_slope_with_log_volume_eV": 1.16, "least_direct_gap_slope_with_log_volume_eV": 1.0, "hydrostatic_bulk_modulus_GPa": 12.8}, "structure": {"cell": {"a": 10.009, "b": 14.553, "c": 7.102, "beta": 117.43}, "sites": [["C", "4a", 0, 0.0064, 0], ["C", "4a", 0.0119, 0.1629, 0.495], ["C", "4a", 0.0575, 0.094, 0.0058], ["C", "4a", 0.058, 0.3596, 0.9678], ["C", "4a", 0.0805, 0.0742, 0.5074], ["C", "4a", 0.0944, 0.2483, 0.499], ["C", "4a", 0.165, 0.4235, 0.9749], ["C", "4a", 0.2002, 0.1016, 0.0224], ["C", "4a", 0.2259, 0.0635, 0.5269], ["C", "4a", 0.2848, 0.023, 0.0347], ["C", "4a", 0.3042, 0.4062, 0.9808], ["H", "4a", 0.0229, 0.3081, 0.4741], ["H", "4a", 0.1327, 0.2473, 0.3777], ["H", "4a", 0.1955, 0.2554, 0.6517], ["H", "4a", 0.2474, 0.1693, 0.0273], ["H", "4a", 0.2914, 0.1237, 0.5338], ["H", "4a", 0.3966, 0.03, 0.0475], ["H", "4a", 0.4909, 0.346, 0.4967], ["N", "4a", 0.1463, 0.484, 0.4797], ["N", "4a", 0.2632, 0.4417, 0.4876], ["N", "4a", 0.3598, 0.4924, 0.9878], ["N", "4a", 0.3769, 0.3285, 0.9818], ["N", "4a", 0.4692, 0.1932, 0.461]], "relaxed_in": "r²SCAN+rVV10", "starting_structure": "a measured one from the Crystallography Open Database"}, "ground_state": {"method": "r²SCAN+rVV10", "program": "dft", "energy_above_hull_meV_per_atom": 277, "band_gap_eV": 3.04, "magnetic_order": "none"}, "notes_on_the_results": {"notes": ["With 2% less and more volume (steps of 0.02 in ln V), and the shape and atoms relaxed, the pressure changes by +0.28 and −0.23 GPa, which is a bulk modulus of 12.8 GPa. Each 1% of volume changes a by 0.19%, b by 0.28% and c by 0.58%, and the angles too.", "The r²SCAN+rVV10 gap changes by −24 meV when squeezed and by +22 meV when stretched, so dE/d ln V is 1.16 eV and dE/dP is −90.5 meV per GPa.", "The least direct gap changes by −21 meV when squeezed and by +19 meV when stretched, so its dE/d ln V is 1.00 eV and its dE/dP is −78.3 meV per GPa.", "The remaining notes are on the crystal's structure and ground state.", "Its volume ends 5% smaller than in the measured structure from which it began. The calculation leaves out thermal and zero-point expansion."]}, "run_times": {"this_property": ["r²SCAN+rVV10 relaxation in a fixed cell, 9 runs (46 atoms, 90 k-points): from 19 s (1 step) to 92 s (10 steps) on 16 vCPUs, summing to 7.9 min.", "r²SCAN+rVV10 single point with band energies, 3 runs (46 atoms, 24 k-points): from 18 s (bands at 43 k-points) to 19 s (bands at 44 k-points) on 16 vCPUs, summing to 56 s.", "Together these used 2.4 vCPU-hours."]}}